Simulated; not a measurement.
{"kind": "a ferroelectric domain wall's energy and its barrier to moving", "material": "HfO₂", "phase": "the polar orthorhombic phase (Pca2₁), with its long axis a, its polar and spacer layers of oxygen stacked along b, and its polar axis c. Its non-polar parent is taken as the cubic fluorite", "condition": "on its own relaxed lattice", "wall": "head-to-tail 90° wall on (011), a twin that exchanges b and c, by the operation (−a,c,b)", "domains": "B is A under the operation (−a,c,b) about a cation's site of the cubic fluorite. The tetragonal pattern is the oxygen columns' alternating shift along a.", "route": "As the wall moves, each oxygen stays within its own tetrahedron of cations.", "method": "Plane-wave PAW DFT at 0 K, with no applied field and no zero-point energy, in our DFT code, whose builds are named with the runs below. The main method is r²SCAN+rVV10, on whose forces the structures were relaxed. The periodic cell has 180 sites and two walls, and is 53 Å long. Its first two vectors are the single domain's, and its third was free. The two domains were joined at a plane and relaxed, from 1 start. The learned potential PET-MAD then relaxed 15 shaken or shifted copies of one wall, and DFT tried 1 of the other forms that it found. The step is a climbing elastic band of 9 images, on which one wall moves by 3.56 Å to its next like place, everywhere at once. PET-MAD relaxed 6 starting paths, and DFT 2 of them, with steps that the potential proposed. For those starts and steps, a rough term for long-range electric fields was added to the potential. All that was done again in r²SCAN and PBEsol, each from its own relaxed crystal. The values in LDA and HSE06 are single points on the main method's structures, stretched to each one's own lattice, which tend to agree better than separate relaxations would. Our DFT code's energies are on a 3×4×1 k-mesh through Γ, where the relaxations had it shifted, at a cutoff of 540 eV (510 in HSE06). Its search for lower electronic states was on for each of those points, which were closed shells, without spin. A real wall moves far more easily, by small nuclei and with the help of heat.", "numerical_checks": "In a few early wurtzites and PbTiO₃, VASP's wall energies and barriers on the same structures lay within 3% of these. In 19 walls a search three times as wide changed no energy by over 0.1%, and lowered no barrier by over 3.4 mJ/m² (7%). In short cells of 17 wurtzites and PbTiO₃ the RPA's wall energies lay 3 to 14% over r²SCAN's, and its barriers within 9%. In AgI, CuI and CuBr its energies were 25 to 290% higher, and its barriers up to 41%. In nine fluorites its energies lay within 3%, but for the Pbca wall's, which were about 10 mJ/m² (35 to 71%) lower, and its barriers were up to 54% higher. In longer cells GaN's values moved by under 1%, and the energy and barrier of PbTiO₃'s 90° wall by 1.5 and 11%.", "series": ["Domain walls in HfO₂, on its own relaxed lattice, changing the wall", "The head-to-tail 90° wall on (011), a twin that exchanges b and c, by the operation (−a,c,b), moving so that each oxygen stays within its own tetrahedron of cations, in crystals of the fluorite family on their own lattices, changing the crystal"], "lab_check": "No measured wall energy, barrier or binding energy was found for HfO₂ or ZrO₂, so these values are unchecked. Of the first twelve 180° walls calculated in Hf₀.₅Zr₀.₅O₂, the main method's lowest is the one that is locally Pbca, which is the one that has been imaged (PMC8814215). That is a weak test, since earlier calculations agree. A preprint's line scans find more La at two of HfO₂'s walls than in the domains (arXiv:2603.15041), and our mark, set beforehand, was that La paired with a vacancy binds by over 0.05 eV at more than half of the walls. It does so at four of the six that were calculated, one of them by only 0.07 eV, and the other two give no binding, since the vacancy hops. That too is weak, as it tests only a sign, and our rule for telling a hop was settled after those runs.", "wall_energy_mJ_per_m2": {"r²SCAN+rVV10": 638.1, "r²SCAN": 616.2, "PBEsol": 585.4, "LDA": 615.8, "HSE06": 597.8}, "energy_of_the_higher_form_that_the_plain_join_relaxed_to_mJ_per_m2": {"r²SCAN+rVV10": 651.7, "LDA": 624.9, "HSE06": 608.9}, "barrier_to_one_step_mJ_per_m2": {"r²SCAN+rVV10": 140.9, "r²SCAN": 134.7, "PBEsol": 129.6, "LDA": 135.5, "HSE06": 121.4}, "agreement": "The methods agree on the sign of the wall's energy, and span 8% of the largest value. The methods agree on the sign of the barrier, and span 14% of the largest value.", "frame": "The wall lies in the xy plane, with the domain A above it and B below, and a step moves it upwards, so that B grows. From the non-polar parent, A's cations are shifted against its anions towards +x, and B's towards −x, and at a 90° wall both towards +z as well. A row is a line of atoms along x.", "in_r²SCAN+rVV10": {"single_domain": {"lattice_Å": {"a": 5.231, "b": 5.018, "c": 5.043}, "change_of_polarisation_as_the_wall_passes_by_Berry_phases_µC_per_cm2": 76.6}, "expansion_across_the_wall_pm": 6, "offset_of_A's_cation_lattice_from_B's_along_x_and_y_pm": [33, -10], "rows_across_the_wall": {"columns": "element, height above the wall (Å), shift along x (Å) from the middle of its four cations in the cubic parent", "rows": ["O -7.3 0.004", "O -7.3 0.401", "O -5.5 0.005", "O -5.5 0.411", "O -3.7 -0.005", "O -3.7 0.419", "O -2.0 -0.040", "O -2.0 0.324", "O -0.2 -0.263", "O -0.2 0.086", "O 1.6 -0.323", "O 1.6 -0.004", "O 3.4 -0.334", "O 3.4 -0.013", "O 5.2 -0.374", "O 5.2 -0.002", "O 6.9 -0.390", "O 6.9 -0.004", "O 8.7 -0.399", "O 8.7 -0.002"]}, "bonds_and_charges": {"about": "An ion's neighbours are the counter-ions within 1.27 times the mean of its three shortest bonds.", "in_a_domain": {"Hf": {"ions_by_number_of_neighbours": {"7": 4}, "shortest_mean_longest_bond_Å": [2.028, 2.143, 2.226], "least_and_most_Bader_charge": [2.73, 2.73]}, "O": {"least_and_most_Bader_charge": [-1.37, -1.36]}}, "within_2.9_Å_of_the_wall": {"Hf": {"ions_by_number_of_neighbours": {"7": 5, "8": 1}, "shortest_mean_longest_bond_Å": [2.0, 2.16, 2.422], "least_and_most_Bader_charge": [2.72, 2.75]}, "O": {"least_and_most_Bader_charge": [-1.41, -1.33]}}, "the_same_at_the_top_of_the_step": {"Hf": {"ions_by_number_of_neighbours": {"7": 6, "8": 2}, "shortest_mean_longest_bond_Å": [1.994, 2.171, 2.661], "least_and_most_Bader_charge": [2.72, 2.75]}, "O": {"least_and_most_Bader_charge": [-1.4, -1.32]}}}, "step": {"wall's_area_in_the_cell_Å2": 37.2, "images'_energies_meV": [0, 22, 131, 219, 129, 48, 156, 327, 231, 61, 0], "share_of_the_step's_dipole_by_formal_charges": [0.0, 0.04, 0.14, 0.29, 0.43, 0.49, 0.61, 0.82, 0.88, 0.93, 1.0], "furthest_move": "O, by 1.42 Å"}}, "in_r²SCAN": {"lattice_Å": {"a": 5.246, "b": 5.03, "c": 5.059}, "change_of_polarisation_as_the_wall_passes_by_Berry_phases_µC_per_cm2": 73.9}, "in_PBEsol": {"lattice_Å": {"a": 5.228, "b": 5.018, "c": 5.042}, "change_of_polarisation_as_the_wall_passes_by_Berry_phases_µC_per_cm2": 77.1}, "band_edges": {"about": "On the k-mesh, with the potentials lined up in the middles of the domains. The twins' steps in the potential leave a field in each domain, which moves the edges too.", "r²SCAN+rVV10": {"gap_of_a_single_domain_eV": 4.961, "gap_of_the_cell_with_walls_eV": 4.515, "shifts_of_its_valence_and_conduction_edges_eV": [0.1, -0.35], "rise_of_an_electron's_potential_energy_from_B_to_A_eV": 0.35}, "HSE06": {"gap_of_a_single_domain_eV": 6.096, "gap_of_the_cell_with_walls_eV": 5.637, "shifts_of_its_valence_and_conduction_edges_eV": [0.11, -0.35], "rise_of_an_electron's_potential_energy_from_B_to_A_eV": 0.38}}, "structure_in_r²SCAN+rVV10": {"about": "The atoms within 5.5 Å of the plane where the domains were joined, in Å.", "cell": [[7.114, 0.0, 0.0], [0.0, 5.231, 0.0], [3.62, -0.232, 53.524]], "atoms": ["Hf 3.143 -0.133 -4.392", "Hf -0.527 0.232 -4.540", "O 1.470 0.755 -5.095", "O 4.697 1.318 -4.574", "O 1.974 3.334 -4.638", "O 5.042 3.926 -4.310", "Hf 1.366 2.874 -2.603", "Hf 4.798 2.471 -2.728", "O 3.062 1.231 -2.639", "O -0.363 1.964 -3.295", "O 3.239 3.883 -2.638", "O 0.189 4.609 -2.854", "Hf -0.191 -0.031 -0.773", "Hf 3.478 -0.206 -0.888", "O 5.112 1.281 -0.983", "O 1.030 1.655 -0.999", "O 5.299 3.924 -1.145", "O 1.540 4.149 -0.875", "Hf 5.229 2.627 0.862", "Hf 1.588 2.467 0.867", "O 6.796 1.087 1.014", "O 2.931 0.759 0.785", "O 6.974 3.693 0.827", "O 3.391 3.273 0.345", "Hf 3.349 0.130 2.761", "Hf 6.991 -0.212 2.644", "O 1.501 1.411 2.766", "O 4.636 1.831 2.599", "O 1.751 4.022 2.498", "O 5.028 4.441 2.088", "Hf 1.691 2.735 4.387", "Hf 5.145 2.409 4.556", "O 3.273 1.171 4.611", "O 6.366 0.663 4.356", "O 3.546 3.777 4.329", "O 6.838 3.280 3.860"]}, "run_times": ["r²SCAN+rVV10 relaxation of the unit cell in our DFT code, with starts or steps proposed by the learned potential PET-MAD, and its Berry phases (12 atoms): 73 s on 8 vCPUs (AMD EPYC).", "r²SCAN+rVV10 relaxations and elastic bands of a clean wall in our DFT code, with starts or steps proposed by the learned potential PET-MAD and a rough term for long-range fields (180 atoms): 13,116 s on 16 vCPUs (AMD EPYC).", "r²SCAN+rVV10 single points in our DFT code, with a search for lower electronic states (180 atoms): 2,153 s on 16 vCPUs (AMD EPYC).", "LDA relaxation of the unit cell in our DFT code, with starts or steps proposed by the learned potential PET-MAD, and its Berry phases (12 atoms): 55 s on 8 vCPUs (AMD EPYC).", "LDA single points in our DFT code, with a search for lower electronic states (180 atoms): 729 s on 16 vCPUs (AMD EPYC).", "HSE06 relaxation of the unit cell in our DFT code, with starts or steps proposed by the learned potential PET-MAD (12 atoms): 63 s on 8 vCPUs (AMD EPYC).", "HSE06 single points in our DFT code, with a search for lower electronic states (180 atoms): 296 s on one H200.", "r²SCAN relaxation of the unit cell in our DFT code, with starts or steps proposed by the learned potential PET-MAD, and its Berry phases (12 atoms): 61 s on 8 vCPUs (AMD EPYC).", "r²SCAN relaxations and elastic bands of a clean wall in our DFT code, with starts or steps proposed by the learned potential PET-MAD and a rough term for long-range fields (180 atoms): 13,228 s on 16 vCPUs (AMD EPYC).", "r²SCAN single points in our DFT code, with a search for lower electronic states (180 atoms): 2,088 s on 16 vCPUs (Intel Xeon).", "PBEsol relaxation of the unit cell in our DFT code, with starts or steps proposed by the learned potential PET-MAD, and its Berry phases (12 atoms): 63 s on 8 vCPUs (AMD EPYC).", "PBEsol relaxations and elastic bands of a clean wall in our DFT code, with starts or steps proposed by the learned potential PET-MAD and a rough term for long-range fields (180 atoms): 13,283 s on 16 vCPUs (AMD EPYC).", "PBEsol single points in our DFT code, with a search for lower electronic states (180 atoms): 590 s on 16 vCPUs (AMD EPYC)."]}